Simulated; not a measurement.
{"formula": "Y3IrSn", "space_group": "Cmcm", "property": "optical response and colour of a metal", "method": {"name": "r²SCAN", "program": "dft", "known_error": "In our tests on 21 metals, its reflectance near 633 nm missed the measured one by 4 percentage points in the median, but by 19 to 28 in copper, TiN and AuAl₂, and in an earlier test by 38 in VN."}, "notes": ["The spectrum is that of independent particles, without local fields or spin–orbit coupling. The free electrons' damping isn't calculated, but taken as 0.1 eV. The transitions between bands are smeared by 0.1 eV, and their lifetimes, which would smooth peaks and dips, are left out.", "A reflectance is a flat surface's at normal incidence, and the colour is that of its mirror reflection in daylight. They and ε are means over polarisations. The film is free-standing and has that mean ε, and the sunlight is AM1.5G. The sphere is far smaller than the wavelength, and a value for a range is a mean over photon energy. The dip is the lowest clear local minimum from 390 to 750 nm, and its place is only rough.", "The lowest plasmon is taken as the first energy at which ε₁ rises through zero with an ε₂ under 2, or under 5 if that zero is sharp. The strongest peak of energy loss can lie far higher. Over 8 eV ε₁ often grazes zero, so the plasmon can be many eV wide, and another zero could have counted. Its energy hasn't been tested against measurement."], "values": {"unscreened_plasma_energy_of_free_electrons_eV": 2.7, "least_unscreened_plasma_energy_over_polarisations_eV": 2.57, "polarisation_of_plasmon_and_onset": "along c", "lowest_plasmon_eV": 13.21, "interband_onset_eV": null, "reflectance_percent": {"450 nm": 43, "550 nm": 50, "633 nm": 51, "650 nm": 51}, "permittivity_at_633_nm": {"ε1": 0.54, "ε2": 18}, "dip_in_reflectance": {"wavelength_nm": 420, "reflectance_percent": 40}, "interband_ε2": {"0.5 eV": 47, "0.75 eV": 28, "1 eV": 26, "1.25 eV": 29, "1.5 eV": 20, "2 eV": 17, "3 eV": 11, "5 eV": 7.5}, "colour_CIELAB": {"L*": 76, "a*": -2, "b*": 7, "C*": 7}, "sunlight_absorbed_by_an_opaque_piece_percent": 47, "daylight_through_a_10_nm_film_percent": 29, "width_of_hyperbolic_range_eV": 0.0, "absorption_of_a_small_sphere_in_water_um2_per_um3": {"400 to 700 nm": 18, "700 to 1350 nm": 6.1}, "mean_interband_ε2_from_800_to_2500_nm": 28}, "structure": {"cell": {"a": 4.436, "b": 11.89, "c": 10.276}, "sites": [["Y", "4c", 0, 0.078, 0.25], ["Y", "8f", 0, 0.3593, 0.0512], ["Ir", "4a", 0, 0, 0], ["Sn", "4c", 0, 0.7683, 0.25]], "relaxed_in": "r²SCAN", "starting_structure": "a calculated one from the Alexandria database"}, "ground_state": {"method": "r²SCAN", "program": "dft", "energy_above_hull_meV_per_atom": 101, "magnetic_order": "none"}, "notes_on_the_results": {"notes": ["The free electrons' plasma energy is 2.70 eV (2.6 along a, 2.6 along b and 2.9 along c). The plasmon is given for light polarised along c, where the crystal conducts best. That polarisation's ε₁ first rises through zero at 0.88 eV, but with an ε₂ of 21 that is too damped to count as a plasmon. The lowest zero that is sharp, or has little loss, is the plasmon at 13.21 eV.", "For light polarised along c, the ε₂ of the transitions between bands is already over 1 at 0.3 eV, the lowest energy that is looked at, so no onset is given. A clear window, in which it stays under 1 just above the plasmon, is looked for only where the plasmon lies under 5 eV.", "At 633 nm, by axis, ε is 4.3 + 19i along a, −2.7 + 19i along b and −0.03 + 15i along c. Depending on the polarisation, it reflects 50% along a, 55% along b and 49% along c, a contrast of 6 points.", "The absorption of a small sphere of it in water has no strong, clear peak between 0.5 and 5 eV, but rises to 67 μm² per μm³ by 5 eV. The sphere's plasmon needs ε₁ near −3.5 and a small ε₂.", "From 1.29 eV to 2.86 eV, ε₁ is negative for one polarisation and positive for another, and that is the widest of several such stretches. But to count as hyperbolic it has to be larger in size than ε₂ in both, and no such range is 0.05 eV wide. Within that stretch it comes nearest at 1.58 eV, where ε is 4.3 + 15i along a, −5.4 + 19i along b and −2.9 + 18i along c."]}, "run_times": {"this_property": ["r²SCAN single point with independent-particle optics (10 atoms, 240 k-points, 120-point k-mesh for the optics, 181 bands, k·p interpolation between the k-points): 84 s on 4 vCPUs (Intel Xeon)."]}}